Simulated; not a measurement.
{"fragment": "SiH3N(CH3)2", "formula": "SiC2H9N", "covered_by": "Cl*, 10 in the cell, or 8.0 a nm²", "face": "tetragonal WSi₂(112)", "about": "Part of a network of reactions for the thermal atomic layer deposition of WSi2 on itself. The slab was cut from the crystal at rev-vdW-DF2's lattice (a = 3.226, c = 7.858 Å), and is 8.4 Å thick, with its lowest 57% of atoms held and Si outermost. In rev-vdW-DF2 it had the lowest surface energy of 19 endings of 9 low-index faces that aren't polar, each in its smallest cell, at chemical potentials midway between those of the film's equilibria with its two neighbouring solids. In rev-vdW-DF2's tests of this slab with Cl, CO and an adatom, a finer k-mesh than the energies' moved an energy of adsorption by up to 0.005 eV (0.3%), a wider cell (where the site was the same) by 0.04 eV (2.4%), and more held layers by 0.09 eV (5.5%), where the percentages are of those energies' mean size. Its outer atoms shift off their symmetric places, in patterns that lie within 0.02 eV a cell of one another. The film is taken to be this form of the crystal, though it may grow in another, or be amorphous.", "method": "Plane-wave PAW DFT in our DFT code. rev-vdW-DF2 made the structures and vibrations, from starts that learned potentials proposed, and r²SCAN+rVV10, optB88-vdW and RPBE are single points on those structures. optB88-vdW is close kin to rev-vdW-DF2, so their agreement shows little. RPBE has no dispersion, so it binds large fragments too weakly, to the slab and to each other. A star marks what is adsorbed. Energies are electronic, with no zero-point energy unless they say so. PET-MAD ran with D3 dispersion. The slab is W24Si60, with its lowest 48 atoms held, in a cell of 1.24 nm² by 27.5 Å, with a dipole correction. Its k-mesh is 2×2 shifted for structures and 3×3 for energies, which are extrapolated from a Gaussian smearing of 0.2 eV. Each energy had a search for lower electronic states. rev-vdW-DF2's also tested for a magnet, and the other methods have spin only where it found one. In a bond or a structure the slab's atoms are marked (s) and the layer's (l), and z is from the slab's highest atom under the layer alone. Atoms count as bonded within 1.22 times the sum of their covalent radii plus 0.1 Å, and hollows of different stacking aren't told apart. Wavenumbers are with the slab held still, so by the reduced mass the stretch of a bond to one of its atoms is too low, by up to about half where that atom is much the lighter. The layer is held still too, so the stretch of a heavy atom's bond to one of its light atoms can be several times too low. The layer's copies are spectators, and whatever the equation names is added to them. Every structure has that same count, which stay whole on the slab but are arranged anew, and its energy is taken against the layer alone, as its own search arranged it, which needn't be the lowest way. What is added can squeeze the spectators into the rest of a small cell, which can cost more than on a wide face at this coverage. Only a metal atom that is added, bare or in a complex, may bond to spectators, and not if one of its ligands is their like. Any other bond to one counts as another species, and so as another step. Whether such a layer would form, or last at a process's temperature, isn't tested here.", "the_layer_alone_in_rev-vdW-DF2": {"copies_by_their_bonds": {"Cl to 1 Si": 9, "Cl to 1 Si and 1 W": 1}, "it_rebuilds_the_face": "It moves atoms of the slab by up to about 1.8 Å."}, "known_errors": ["Against 9 binding energies of H, O and small molecules on Ru, Rh and Ir, derived from measurements, the mean absolute error was 0.33 eV (29% of the mean size) in rev-vdW-DF2, 0.49 (43%) in r²SCAN+rVV10, 0.33 (29%) in optB88-vdW and 0.29 (25%) in RPBE. In rev-vdW-DF2, all of them were too strong. RPBE's error is mostly that of NH₃ and two alkanes, which it binds too weakly or not at all. In rev-vdW-DF2, 7 differences between them of over 0.2 eV (0.61 on average) were 25% off, and 100% had the right sign. So rev-vdW-DF2 missed our pass mark (0.2 eV and 25%, with differences under 50% off and 85% right in sign). Trends between faces are barely tested. No measured case had a halogen, a precursor or a large ligand, or was on Mo or a compound.", "That check is of clean faces. Among spectators only two values were checked, water's binding among O on Ru and CO's barrier to burning among O on Rh (with 0.44 of a layer, against the measured 0.5), and the mean absolute error was 0.18 eV (20% of the mean size) in rev-vdW-DF2, 0.33 (37%) in r²SCAN+rVV10, 0.18 (21%) in optB88-vdW and 0.27 (30%) in RPBE. These are too few for a pass.", "A lower arrangement may exist. A fragment that is no step's reactant has seldom had such a start.", "Of 161 random states and tops on covered faces, a search twice as long from another seed found one lower by over 0.1 eV for 29 (18%), by 1.12 eV at most, and only a higher one for 25. It found one for 1 of the 2 that had none.", "In 14 random cases with no spin in the narrower cells, VASP's r²SCAN+rVV10 gave the saddles' heights over their two ends within 0.008 eV of this program's on average (1.0% of their mean size), and 0.04 eV at worst."], "search": "The learned potential PET-MAD relaxed 112 starts, and then 64 changes to the lowest. The starts brought the free molecule down onto the layer or into a hole in it, or took its poses from the clean face, so a lower form may lie behind a barrier. Some were set aside, as it bonded to a spectator (6 starts); one of the slab's atoms left its site (4 starts). Another learned potential relaxed the lowest again. DFT relaxed 4 of the proposed structures.", "reaction": "SiH3N(CH3)2(g) → SiH3N(CH3)2*", "its_energy_eV": {"covered": {"rev-vdW-DF2": -0.42, "r²SCAN+rVV10": -0.42, "optB88-vdW": -0.56, "RPBE": 0.27, "range": "0.83 eV, 199% of their mean size (0.14 eV without RPBE)", "signs": "differ, but only by RPBE's"}, "clean": {"rev-vdW-DF2": -1.31, "r²SCAN+rVV10": -1.43, "optB88-vdW": -1.33, "RPBE": -0.24}}, "rise_from_the_clean_face_eV": {"rev-vdW-DF2": 0.89, "r²SCAN+rVV10": 1.01, "optB88-vdW": 0.78, "RPBE": 0.51, "range": "0.50 eV, 63% of their mean size (0.23 eV without RPBE)", "signs": "agree"}, "in_rev-vdW-DF2": {"bonded": "it lies clear of the slab", "bonded_on_the_clean_face": "N to 1 Si", "bonds_to_the_slab_Å": "none, and the nearest contact is 3.71 Å", "own_bonds_Å": {"C1–N5": 1.45, "N5–C6": 1.45, "N5–Si10": 1.74, "Si10–H11": 1.49, "Si10–H12": 1.5, "Si10–H13": 1.5}, "bader_charge_e": 0.18, "bader_charges_e": {"C1": 0.36, "N5": -1.41, "C6": 0.35, "Si10": 2.76}, "work_function_eV": {"the_layer_alone": 5.82, "with_it": 5.25}, "wavenumbers_cm-1": "21 42 51 61 77 87 123 201 227 249 270 358 636 665 693 894 901 933 993 1053 1072 1114 1179 1262 1398 1415 1421 1427 1441 1466 2129 2139 2173 2876 2885 2914 2920 3011 3025", "to_the_nearest_spectators_Å": ["H13–Cl(l) 3.00", "H8–Cl(l) 3.06", "H3–Cl(l) 3.19"], "structure_Å": "C1 0.00 0.00 4.55; H2 -1.00 0.45 4.67; H3 -0.10 -0.92 3.94; H4 0.36 -0.30 5.55; N5 0.92 0.94 3.94; C6 2.26 0.42 3.75; H7 2.70 0.10 4.71; H8 2.26 -0.45 3.07; H9 2.92 1.19 3.32; Si10 0.46 2.50 3.33; H11 -0.88 2.80 3.89; H12 1.47 3.51 3.77; H13 0.41 2.55 1.84; Cl(l) 1.21 0.34 -0.02; Cl(l) 4.35 -0.06 0.86; Cl(l) 0.66 -2.62 1.36"}, "notes": ["SiH3N(CH3)2* is bound differently on the clean face (N to 1 Si), so the two faces' values are of unlike states."], "notes_on_the_results": {"doubts": ["SiH3N(CH3)2*, with the layer, moves an atom of the slab by about 1.76 Å, so it doesn't simply lie on the face as that was cut."]}, "run_times": ["a search for a fragment's layers with the learned potential PET-MAD (102 atoms): 2,910 s on 16 vCPUs (AMD EPYC).", "anneals by molecular dynamics, and relaxations with a learned potential, and not DFT (94 atoms): 142 s on one shared H100.", "relaxations with a learned potential, and not DFT, 2 runs (94 to 107 atoms): 2 s each on one shared H100.", "rev-vdW-DF2 relaxation of a slab in our DFT code, 8 runs (94 to 107 atoms): 66 to 277 s each on 16 vCPUs (AMD EPYC).", "rev-vdW-DF2 single point on a slab in our DFT code, with a search for lower electronic states, 4 runs (94 to 107 atoms): 36 to 412 s each on 16 vCPUs (AMD EPYC, Intel Xeon).", "a search for a fragment's poses with the learned potential PET-MAD (97 atoms): 691 s on 16 vCPUs (Intel Xeon).", "a search for a fragment's poses among spectators with the learned potential PET-MAD (107 atoms): 974 s on 16 vCPUs (Intel Xeon).", "r²SCAN+rVV10 single point on a slab in our DFT code, with a search for lower electronic states, 2 runs (94 to 107 atoms): 123 to 350 s each on 16 vCPUs (AMD EPYC, Intel Xeon).", "optB88-vdW single point on a slab in our DFT code, with a search for lower electronic states, 2 runs (94 to 107 atoms): 36 to 81 s each on 16 vCPUs (AMD EPYC, Intel Xeon).", "RPBE single point on a slab in our DFT code, with a search for lower electronic states, 2 runs (94 to 107 atoms): 33 to 41 s each on 16 vCPUs (AMD EPYC).", "rev-vdW-DF2 force constants of an adsorbate by finite differences in our DFT code, 3 runs (107 atoms): 337 to 489 s each on 16 vCPUs (AMD EPYC, Intel Xeon)."]}